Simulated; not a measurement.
{"formula": "Pr2Sn2O7", "space_group": "Fd-3m", "property": "orbital make-up of the electronic states", "method": {"name": "r²SCAN, with Löwdin's projections of the states", "program": "our DFT code", "known_error": "In our tests on 61 crystals, our DFT code and VASP agreed within 0.05 eV on a centre and 1 point on a share nine times in ten, but another choice of orbitals often changes a share by 10 to 60% of itself, and typically moves a centre by 0.1 eV, or by 0.3 for an early metal's d and 0.7 for a metal's p."}, "notes": ["Our DFT code projects the states on free atoms' orbitals, made orthogonal by Löwdin's method, and our own script averages over energy, so counts and shares are approximate.", "A shell's centre is the mean energy of the middle 80% of its filled states, over all its element's atoms, and its marks are the means around their 10% and 90% points. Its count includes its share of the bonds, so a formally empty shell has one too.", "What a shell has below the lowest energy that is counted, as in the 2s bands of N, O and F, is left out, so its count can be short.", "Energies are from the valence-band top, and states are counted down to −12 eV, or −17 for Sn 5s. A shell may have gaps between its marks, so its centre is a mean and needn't be a level. Weight in a distant band can pull a mark far out, and the centre too.", "The shares of the highest filled and the lowest empty state are means over any states that are degenerate with them. Those within 0.3 eV can differ, since a flatter band nearby can outweigh that state.", "The d shell of Pr is wide enough to take in part of the neighbours' states, so its weight in the filled states can be too high.", "These states are calculated without spin–orbit coupling, which would split Sn 5p.", "The remaining notes are on the crystal's structure and ground state.", "Pr is calculated as trivalent, with its 4f electrons held in the core, so their moment and levels are left out. Its PAW file is pslibrary's, regenerated with an added f projector that was set by agreement with VASP.", "Pr's filled 4f level can really lie above the anions' bands, and narrow the gap greatly.", "The gap in r²SCAN is usually too narrow, unless a real 4f level lies inside it.", "The ground state's values with spin–orbit coupling are our DFT code's without it, plus the changes that VASP finds in r²SCAN, since our DFT code can't add it with our PAW files that hold 4f electrons in the core."], "caution": "Some of these results are doubtful; see the notes after them.", "structure": {"origin_choice": 2, "cell": {"a": 10.671}, "sites": [["Pr", "16c", 0, 0, 0], ["Sn", "16d", 0.5, 0.5, 0.5], ["O", "8a", 0.125, 0.125, 0.125], ["O", "48f", 0.4187, 0.125, 0.125]], "relaxed_in": "r²SCAN", "starting_structure": "a calculated one from the Materials Project"}, "values": {"filled_shells": {"Pr 5d": {"electrons_per_atom": 1.2, "centre_eV": -2.2, "lower_mark_eV": -3.7, "upper_mark_eV": -0.9}, "Sn 5s": {"electrons_per_atom": 0.7, "centre_eV": -5.92, "lower_mark_eV": -9.9, "upper_mark_eV": -3.7}, "Sn 5p": {"electrons_per_atom": 0.9, "centre_eV": -3.3, "lower_mark_eV": -4.7, "upper_mark_eV": -1.6}, "O 2p": {"electrons_per_atom": 5.0, "centre_eV": -1.77, "lower_mark_eV": -4.3, "upper_mark_eV": -0.5}}, "shares_within_0.3_eV_of_the_valence_band_top_percent": {"O 2p": 96, "Pr 5d": 1, "the rest": 2}, "shares_within_0.3_eV_of_the_conduction_band_bottom_percent": {"Sn 5s": 36, "O 2p": 18, "Pr 5d": 2, "Sn 5p": 1, "the rest": 44}, "shares_of_the_highest_filled_state_percent": {"O 2p": 96, "Pr 5d": 1, "the rest": 2}, "shares_of_the_lowest_empty_state_percent": {"Sn 5s": 36, "O 2p": 15, "Pr 5d": 2, "the rest": 47}}, "ground_state": {"method": "r²SCAN", "program": "our DFT code", "energy_above_hull_meV_per_atom": 0, "magnetic_order_without_4f_moments": "none"}, "notes_on_the_results": {"notes": ["The rest of the states lies in shells that aren't named, such as most elements' outer s, or in no orbital, as between the atoms. At the conduction-band bottom it is so large that the named shells are a poor description. Most metals' empty p shells aren't projected on, so their neighbours' counts and shares take in part of that weight."]}, "run_times": {"this_property": ["Our DFT code, r²SCAN single point with density of states (22 atoms, 4×4×4 k-mesh, 9×9×9 k-mesh for the density of states): 13 s on 16 vCPUs (AMD EPYC)."]}}